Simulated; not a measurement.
{"reaction": "[Fe(NH₃)(H₂O)₅]³⁺ + e⁻ ⇌ [Fe(NH₃)(H₂O)₅]²⁺", "what": "Reduction of Fe(III) with 1 × ammonia, at a net charge of +3, to Fe(II), with no proton", "ligand": {"name": "ammonia", "as_a_neutral_molecule": "NH₃", "SMILES_without_its_movable_protons,_and_with_its_donors_numbered": "[NH3:1]"}, "about": "An equilibrium in water at 25 °C and infinite dilution, of the sort that decides what wet etches, cleans and polishes dissolve and keep in solution. A complex here has one central atom, and is given in its lowest form found, with whatever number of bound waters that has. Ions and ligands are crossed to fill series, so many of these species would really precipitate, polymerise or react further, or form too slowly to be seen, and none of that is considered.", "series": ["Reduction of M(III) with 1 × ammonia, at a net charge of +3, to M(II), with no proton", "Reduction of Fe(III) with 1 × L, at a net charge of +3, to Fe(II), with no proton", "Reduction of Fe(III) with n × ammonia, at a net charge of +3, to Fe(II), with no proton", "Reduction of Fe(III) with 1 × ammonia, at a net charge of q, to Fe(II), with no proton"], "method": {"solvent": "There are two models of the water, both inside a continuum. The fuller one gives each solute 12 explicit outer waters, beyond any that are bound to its centre. The other has no outer waters. The continuum has no hydrogen bonds, and hydrates small or highly charged ions too weakly, so without outer waters a reaction that neutralises charge is often too favourable by many powers of ten.", "structures": "The learned potential OrbMol-v2, with a cheap continuum and corrections from DFT, searched the number of bound waters, the donors, the protons' places, the shape and the conformation. The lowest forms were then relaxed in B3LYP-D4 by PySCF, in C-PCM water with SMD's radii, with def2-SVP on H to F, def2-TZVP on heavier atoms (less the main groups' f functions), and diffuse functions on N, chalcogens and halogens. They were ranked by their free energy in ωB97M-V, the main method, less 8 kJ/mol for each bound water, which is our estimate of its gain from outer waters. The lowest was given outer waters, as were any close second and any likely form with one or two more bound waters, which may last only among outer ones. The lowest of those was then taken, by that method and the potential's vibrations, or by DFT's own where those were in doubt. It's used in every method. The model with no outer waters uses the form from which that cluster was begun, which needn't be its own lowest. Except under its clusters, a species is described below as it is with no outer waters.", "outer_waters": "The learned potential searched about 250 arrangements of the outer waters on that form, and B3LYP-D4 relaxed the whole of the likeliest cluster in which the solute keeps its protons and ligands. Its vibrations are from one-sided differences of DFT's forces, less the potential's estimate of their anharmonic error. A solute X has the chemical potential of X(H₂O)₁₂, less that of (H₂O)₁₂ at a twelfth of the liquid's concentration. One minimum so stands for the liquid's many arrangements. Bound waters may come off as it relaxes, which leaves more than 12 outer ones, and those further ones are subtracted at water's own chemical potential. The solute's conformation isn't searched again among the waters, so it may keep an inner hydrogen bond that they would really open. A free ligand, or an ion with only water's ligands, usually has the mean of two or three independent searches. Any CCSD(T) value with outer waters is ωB97M-V's, plus what CCSD(T) changes in the reaction without them, in which each proton is for this counted as H₃O⁺ less H₂O. There is none if a species has another form among the waters.", "free_energies": "All methods share the terms for nuclear motion: a rigid rotor with B3LYP-D4's unscaled harmonic vibrations, from differences of its forces, with Grimme's free-rotor entropy for modes under about 100 cm⁻¹. Small imaginary wavenumbers, which waters' nearly free turns often give, count as real. The terms include the spin's multiplicity and the symmetry number, which for a complex and its clusters is that of its donors on the nearest ideal polyhedron, halved if it's chiral and its ligand isn't. A linear complex has the whole molecule's, if that is larger. Other forms, conformers and orbital degeneracy aren't counted. Solutes are at 1 mol/L, and water is the pure liquid.", "stand_ins": "So it searched again, with a closed-shell element standing in for the centre, for the forms of [Fe(NH₃)(H₂O)₅]³⁺. DFT relaxed both results with the real element, and the second was taken if it was clearly lower or a new form.", "energies": "Final energies are single points by PySCF, in the def2-TZVPD basis with density fitting, in SMD's continuum of water at 25 °C, with SMD18's radii for Br and I and at least 2 Å for each metal. Elements past Kr have def2's scalar-relativistic core potentials, and there is no other relativity, no spin–orbit coupling and no counterpoise correction. The second continuum is C-PCM, with 1.2 times the van der Waals radii (1.32 Å for H, and at least 2.4 Å for metals) and no surface tensions. The values in a vacuum are on the same structures. There most ions with two or more negative charges don't bind their last electrons, which only the basis holds in. Open shells are unrestricted. Several fillings of the centre's open shell were tried where its levels lie close.", "water": "With outer waters, a water molecule's chemical potential is the step from (H₂O)₁₂ to (H₂O)₁₃, by the means of about 16 searches of each. Without them, it's that of one molecule in the continuum, at 55.34 mol/L.", "protons": "With outer waters, the proton's chemical potential is calculated, as the step from (H₂O)₁₂ to H⁺(H₂O)₁₂. Without them it isn't calculated: its hydration free energy is −1112.5 kJ/mol, which Tissandier and colleagues derived from measurements (as given by Kelly, Cramer and Truhlar, J. Phys. Chem. B 111, 408).", "electrons": "The electron is at the standard hydrogen electrode, with H₂ gas at 1 bar calculated in the same method.", "properties": "Charges, spins and Wiberg's bond orders are of ωB97M-V's orbitals in SMD, in intrinsic atomic orbitals that are built on the free atoms' Hartree–Fock orbitals. The frontier levels are that calculation's too, where the lowest empty one is often a diffuse state, and the dipole is about the centre of mass.", "tests": "Of 464 species that were searched again with twice the starts, 13 came out over 14 kJ/mol lower with outer waters, which is 2.5 powers of ten in a constant, and 13 as much higher. The largest fall was 25 kJ/mol. Of 925 searches of outer waters on ions that had several, 1 ended over 25 kJ/mol above their middle one, or the lower of two. Such a stray is left out, but wouldn't be noticed in a complex with a ligand, which nearly always has only one. In 189 reactions with no outer waters, ωB97M-V/def2-QZVPPD was 2.9 kJ/mol from the main method on average (4.2% of their free energies' mean size). In 189 reactions with no outer waters, ωB97M-V by Psi4 was 0.9 kJ/mol from the main method on average (1.3% of their free energies' mean size).", "runs": "The runs below include those on rival forms, whose warnings needn't apply to the forms that are used."}, "results": [{"model": "with 12 outer waters", "equation": "[Fe(NH₃)(H₂O)₅]³⁺ + e⁻ ⇌ [Fe(NH₃)(H₂O)₅]²⁺", "known_error": "Against 76 potentials that were measured, or follow from measured constants, ωB97M-V's values with 12 outer waters were 0.20 V off on average (34% of their mean size), with a mean error of +0.12. The other methods' average misses were: PBE0-D3(BJ) 0.19, r²SCAN-D4 0.31, CCSD(T) 0.08 (on 12). Between like-charged cases that differ only in the ion or the ligand, the 104 changes were off by 35% of their measured mean size, and 96% of the 83 of 0.2 V or more had the right sign. Within one oxidation state, the 46 changes were off by 14% of their measured mean size, and 100% of the 35 of 0.2 V or more had the right sign. The check of ωB97M-V, whose marks were 0.3 V, 50% and 85%, was passed. For the 11 with this case's charges, the mean error was +0.10, with a standard deviation of 0.11. For the 5 with this ion, the mean error was +0.23, with a standard deviation of 0.18. For the 5 with this ligand, the mean error was +0.09, with a standard deviation of 0.03.", "scatter": "Independent searches of one solute's outer waters scatter by about 6 kJ/mol, which here is a standard deviation of about 0.08 in the value.", "standard potential against the hydrogen electrode, in V": {"ωB97M-V": 1.04, "PBE0-D3(BJ)": 0.92, "r²SCAN-D4": 0.39}, "agreement": "The 3 methods agree in sign, and span 0.65, or 62% of ωB97M-V's value. They share the structures and the model of the water, whose errors aren't in that spread."}, {"model": "with no outer waters", "equation": "[Fe(NH₃)(H₂O)₅]³⁺ + e⁻ ⇌ [Fe(NH₃)(H₂O)₅]²⁺", "known_error": "Against 76 potentials that were measured, or follow from measured constants, ωB97M-V's values with no outer waters were 0.47 V off on average (83% of their mean size), with a mean error of +0.43. The other methods' average misses were: PBE0-D3(BJ) 0.36, r²SCAN-D4 0.27, LC-ωPBE-D3(BJ) 0.44, CCSD(T) 0.29 (on 12). Between like-charged cases that differ only in the ion or the ligand, the 104 changes were off by 29% of their measured mean size, and 99% of the 83 of 0.2 V or more had the right sign. Within one oxidation state, the 46 changes were off by 18% of their measured mean size, and 100% of the 35 of 0.2 V or more had the right sign. The check of ωB97M-V, whose marks were 0.3 V, 50% and 85%, was missed. For the 11 with this case's charges, the mean error was +0.71, with a standard deviation of 0.29. For the 5 with this ion, the mean error was +0.36, with a standard deviation of 0.45. For the 5 with this ligand, the mean error was +0.44, with a standard deviation of 0.12.", "standard potential against the hydrogen electrode, in V": {"ωB97M-V": 1.81, "PBE0-D3(BJ)": 1.51, "r²SCAN-D4": 1.06, "LC-ωPBE-D3(BJ)": 1.77}, "agreement": "The 4 methods agree in sign, and span 0.75, or 41% of ωB97M-V's value. They share the structures and the model of the water, whose errors aren't in that spread.", "in_another_continuum": {"ωB97M-V in C-PCM": 2.33}}], "free_energy's_parts_kJ_per_mol, with H₂ as the reductant": {"ωB97M-V energy in a vacuum": -94.9, "ωB97M-V SMD solvation": 1062.4, "the protons' cited hydration": -1112.5, "B3LYP-D4 nuclear motion, with spin and symmetry": -29.3, "total with no outer waters": -174.3, "ωB97M-V change to the model with outer waters": 73.8, "total with 12 outer waters": -100.5}, "species": [{"species": "[Fe(NH₃)(H₂O)₅]³⁺", "spin": "sextet", "spins_tried": ["sextet"], "ωB97M-V_⟨S²⟩": 8.754, "coordination_number": 6, "shape": "octahedral", "opposite_each_other": ["H₂O and H₂O", "H₂O and H₂O", "H₂O and NH₃"], "bonds_to_the_centre": [{"donor": "NH₃", "B3LYP-D4_lengths_Å": [2.094], "ωB97M-V_bond_orders": [0.33]}, {"donor": "H₂O", "B3LYP-D4_lengths_Å": [2.043, 2.045, 2.046, 2.049, 2.063], "ωB97M-V_bond_orders": [0.26, 0.26, 0.26, 0.25, 0.23]}], "ωB97M-V_charges_e": {"Fe": 2.0, "NH₃": 0.22, "H₂O, on average": 0.15}, "ωB97M-V_spin_on_the_centre": 4.41, "most_positive_proton": {"on": "O", "ωB97M-V_charge_e": 0.459, "B3LYP-D4_bond_length_Å": 0.974}, "ωB97M-V_levels_eV": {"highest filled": -12.102, "lowest empty": -2.554}, "ωB97M-V_dipole_D": 4.46, "ωB97M-V_SMD_solvation_energy_kJ_per_mol": -1929.2, "B3LYP-D4_zero_point_energy_kJ_per_mol": 424.4, "symmetry_number": 4, "searched": {"relaxations by the learned potential": 396, "constitutions ranked by DFT": 10, "forms that DFT began to relax": 11}, "B3LYP-D4_harmonic_wavenumbers_cm⁻¹": "30 64 91 104 105 112 118 137 149 155 172 176 179 182 206 288 306 335 339 344 381 404 429 439 441 448 625 627 650 653 668 685 700 1229 1560 1560 1561 1570 1573 1591 1598 3425 3535 3542 3700 3703 3706 3710 3717 3778 3780 3787 3788 3797", "B3LYP-D4_atoms_Å": "Fe 0.000 0.000 0.000; N 1.859 0.109 0.959; H 2.340 0.986 0.730; H 2.475 -0.664 0.685; H 1.755 0.078 1.980; O 0.612 1.223 -1.518; O 0.527 -1.619 -1.135; O -0.700 -1.254 1.457; O -1.865 -0.059 -0.879; O -0.669 1.634 1.040; H 0.066 1.242 -2.325; H 1.544 1.245 -1.801; H 0.711 -2.467 -0.692; H 1.196 -1.502 -1.833; H -0.105 -1.858 1.935; H -1.517 -1.749 1.267; H -2.625 0.342 -0.421; H -2.173 -0.887 -1.288; H -0.274 2.502 0.844; H -0.762 1.569 2.008", "its_clusters_with_outer_waters": [{"hydrogen_bonds_given_to_the_outer_waters": 11, "hydrogen_bonds_taken_from_them": 1, "ωB97M-V_charge_on_them_e": 0.91, "B3LYP-D4_bonds_to_the_centre_Å": {"NH₃": [2.133], "H₂O": [2.021, 2.028, 2.046, 2.055, 2.057]}, "ωB97M-V_chemical_potential_less_that_with_no_outer_waters_kJ_per_mol": -79.1}], "the_first_cluster's_B3LYP-D4_atoms_Å": "Fe 0.000 0.000 0.000; N 1.700 0.727 1.063; H 1.458 1.540 1.636; H 2.446 1.008 0.417; H 2.084 0.015 1.690; O 0.488 1.254 -1.555; O 1.170 -1.491 -0.793; O -0.472 -1.102 1.635; O -1.560 -0.784 -1.066; O -1.165 1.489 0.715; H 0.288 0.908 -2.470; H 1.459 1.485 -1.577; H 1.799 -1.975 -0.194; H 1.687 -1.273 -1.620; H 0.237 -1.553 2.196; H -1.244 -1.715 1.527; H -2.409 -0.240 -1.125; H -1.440 -1.206 -1.962; H -1.622 2.091 0.071; H -1.814 1.306 1.466; O 3.148 1.451 -1.553; H 3.201 0.667 -2.144; H 3.613 2.166 -2.013; O 1.463 -2.161 3.026; H 1.234 -2.948 3.545; H 2.066 -2.479 2.314; O -2.927 1.107 2.610; H -3.601 0.511 2.200; H -2.570 0.609 3.362; O -3.820 0.532 -1.217; H -3.565 1.476 -1.126; H -4.243 0.259 -0.368; O 2.538 -0.813 -2.991; H 2.998 -1.496 -3.501; H 1.797 -0.487 -3.557; O 0.232 0.210 -4.001; H -0.464 -0.496 -3.994; H 0.070 0.758 -4.783; O 2.935 -2.788 0.788; H 3.828 -2.408 0.744; H 3.047 -3.728 0.571; O -1.613 -1.696 -3.567; H -1.535 -2.630 -3.811; H -2.563 -1.433 -3.709; O -2.676 -2.467 0.896; H -2.750 -3.434 0.867; H -2.394 -2.185 0.001; O -4.101 -0.673 -3.697; H -4.860 -1.276 -3.712; H -4.128 -0.239 -2.812; O -2.591 3.019 -0.991; H -2.994 3.816 -0.611; H -2.154 3.315 -1.806; O -4.601 -0.526 1.202; H -5.492 -0.787 1.480; H -4.068 -1.355 1.156"}, {"species": "[Fe(NH₃)(H₂O)₅]²⁺", "spin": "quintet", "spins_tried": ["quintet"], "ωB97M-V_⟨S²⟩": 6.006, "coordination_number": 6, "shape": "octahedral", "opposite_each_other": ["H₂O and H₂O", "H₂O and H₂O", "H₂O and NH₃"], "bonds_to_the_centre": [{"donor": "NH₃", "B3LYP-D4_lengths_Å": [2.146], "ωB97M-V_bond_orders": [0.23]}, {"donor": "H₂O", "B3LYP-D4_lengths_Å": [2.165, 2.172, 2.178, 2.181, 2.183], "ωB97M-V_bond_orders": [0.15, 0.15, 0.15, 0.15, 0.15]}], "ωB97M-V_charges_e": {"Fe": 1.43, "NH₃": 0.14, "H₂O, on average": 0.09}, "ωB97M-V_spin_on_the_centre": 3.79, "most_positive_proton": {"on": "O", "ωB97M-V_charge_e": 0.434, "B3LYP-D4_bond_length_Å": 0.971}, "ωB97M-V_levels_eV": {"highest filled": -8.852, "lowest empty": 0.347}, "ωB97M-V_dipole_D": 2.15, "ωB97M-V_SMD_solvation_energy_kJ_per_mol": -866.8, "B3LYP-D4_zero_point_energy_kJ_per_mol": 416.2, "symmetry_number": 4, "searched": {"relaxations by the learned potential": 264, "constitutions ranked by DFT": 10, "forms that DFT began to relax": 6}, "other_forms": [{"form": "[Fe(NH₃)(H₂O)₄]²⁺", "spin": "quintet", "shape": "trigonal bipyramidal", "donors": {"NH₃": 1, "H₂O": 4}, "free_energy_above_it_with_no_outer_waters_kJ_per_mol": {"ωB97M-V": 13.5, "PBE0-D3(BJ)": 9.5, "r²SCAN-D4": 13.8, "LC-ωPBE-D3(BJ)": 7.8}}], "B3LYP-D4_harmonic_wavenumbers_cm⁻¹": "46 49 79 87 91 102 104 116 127 129 131 134 140 151 162 232 240 290 293 318 326 342 347 355 370 396 488 514 517 522 529 547 557 1200 1575 1578 1579 1580 1582 1583 1585 3449 3559 3561 3749 3755 3755 3756 3756 3824 3830 3831 3832 3832", "B3LYP-D4_atoms_Å": "Fe 0.000 0.000 0.000; N -2.138 0.128 0.145; H -2.453 1.102 0.152; H -2.500 -0.302 1.001; H -2.615 -0.328 -0.637; O 2.164 -0.159 -0.189; O 0.280 2.146 0.052; O -0.024 -2.170 -0.082; O 0.253 -0.031 2.166; O -0.123 0.029 -2.179; H 0.701 2.571 -0.712; H -0.104 0.896 -2.616; H -0.337 -2.657 0.697; H 0.271 -0.899 2.600; H 2.505 -1.064 -0.101; H -0.354 0.510 2.696; H 0.710 2.531 0.833; H -0.462 -2.584 -0.843; H 0.527 -0.513 -2.656; H 2.686 0.375 0.431", "its_clusters_with_outer_waters": [{"hydrogen_bonds_given_to_the_outer_waters": 10, "hydrogen_bonds_taken_from_them": 3, "ωB97M-V_charge_on_them_e": 0.51, "B3LYP-D4_bonds_to_the_centre_Å": {"NH₃": [2.164], "H₂O": [2.155, 2.181, 2.185, 2.22, 2.236]}, "ωB97M-V_chemical_potential_less_that_with_no_outer_waters_kJ_per_mol": -12.3}], "the_first_cluster's_B3LYP-D4_atoms_Å": "Fe 0.000 0.000 0.000; N -1.892 -0.835 -0.638; H -2.148 -1.677 -0.116; H -1.888 -1.097 -1.627; H -2.655 -0.166 -0.511; O 1.984 0.734 0.547; O -0.820 1.987 -0.369; O 0.784 -2.047 0.354; O -0.693 0.090 2.039; O 0.865 -0.015 -2.062; H -0.488 2.324 -1.227; H 0.842 0.908 -2.411; H 0.718 -2.252 1.314; H -0.286 -0.621 2.581; H 2.652 0.357 -0.077; H -0.562 0.934 2.539; H -0.591 2.703 0.273; H 0.285 -2.747 -0.147; H 1.825 -0.235 -2.009; H 2.287 0.466 1.456; O -0.484 -2.042 -3.341; H 0.047 -1.290 -2.986; H -0.046 -2.307 -4.163; O 3.486 -0.428 -1.405; H 4.318 -0.133 -1.802; H 3.633 -1.342 -1.048; O -1.064 6.489 0.991; H -1.508 6.621 0.138; H -0.432 7.223 1.051; O 3.397 -2.797 -0.153; H 3.375 -3.599 -0.696; H 2.450 -2.590 0.041; O 0.799 2.677 -2.520; H 0.819 3.250 -3.301; H 1.445 3.048 -1.874; O 0.089 4.006 1.237; H 0.952 3.986 0.763; H -0.290 4.910 1.122; O 2.785 -0.083 3.002; H 3.729 -0.286 3.082; H 2.598 0.635 3.667; O -0.524 -3.780 -1.232; H -0.019 -4.582 -1.434; H -0.500 -3.238 -2.061; O 2.041 1.844 4.722; H 2.614 2.626 4.739; H 1.210 2.140 4.272; O 0.820 -1.951 3.083; H 1.625 -1.387 3.192; H 0.778 -2.539 3.852; O 2.281 3.347 -0.287; H 2.268 2.432 0.085; H 3.198 3.651 -0.220; O -0.258 2.430 3.371; H -0.129 3.088 2.637; H -1.002 2.760 3.897"}], "run_times": ["a search by a learned potential (OrbMol-v2, with a cheap continuum), with single points by B3LYP-D4 in C-PCM water in PySCF, 3 runs (3 to 23 atoms): 18 to 255 s each on 8 vCPUs (AMD EPYC).", "relaxation of the likeliest forms by B3LYP-D4 in C-PCM water, in PySCF, 3 runs (20 to 23 atoms): 412 to 1,499 s each on 8 vCPUs (AMD EPYC).", "a search by a learned potential (OrbMol-v2, with a cheap continuum), with single points and forces by B3LYP-D4 in C-PCM water in PySCF, 2 runs (23 atoms): 325 to 345 s each on 8 vCPUs (AMD EPYC).", "a search by a learned potential (OrbMol-v2, with a cheap continuum and a closed-shell stand-in for the centre), with single points and forces by B3LYP-D4 in C-PCM water in PySCF (20 atoms): 226 s on 8 vCPUs (AMD EPYC).", "relaxation of the likeliest forms by B3LYP-D4 in C-PCM water, in PySCF (3 atoms): 17 s on 4 vCPUs (AMD EPYC).", "vibrations by B3LYP-D4 in C-PCM water, in PySCF, 2 runs (2 to 3 atoms): 5 to 7 s each on 4 vCPUs (AMD EPYC).", "def2-TZVPD single points in PySCF, in four functionals in SMD water, and in ωB97M-V also in C-PCM and a vacuum, 9 runs (2 to 23 atoms): 5 to 1,262 s each on 4 vCPUs (AMD EPYC, Intel Xeon).", "vibrations by B3LYP-D4 in C-PCM water, in PySCF, 3 runs (17 to 20 atoms): 245 to 380 s each on 16 vCPUs (AMD EPYC).", "a search of outer waters by a learned potential (OrbMol-v2, with a cheap continuum), 2 runs (56 atoms): 1,076 to 1,324 s each on 32 vCPUs (AMD EPYC).", "relaxation with outer waters by B3LYP-D4 in C-PCM water, in PySCF, 2 runs (56 atoms): 1,106 to 1,549 s each on 16 vCPUs (AMD EPYC).", "vibrations with outer waters by B3LYP-D4 in C-PCM water, in PySCF, 6 runs (56 atoms): 1,741 to 2,488 s each on 32 vCPUs (AMD EPYC, Intel Xeon).", "def2-TZVPD single points in PySCF, in three functionals in SMD water, 2 runs (56 atoms): 1,434 to 1,576 s each on 16 vCPUs (AMD EPYC).", "relaxation by B3LYP-D4 in C-PCM water, in PySCF (2 atoms): 17 s on 4 vCPUs (AMD EPYC)."]}